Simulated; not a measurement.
{"formula": "Zn2Si2AsP3", "space_group": "C2", "property": "refractive index and optical absorption", "method": {"name": "r²SCAN by independent particles, moved to HSE06's gap, without excitons, local fields, phonons or spin–orbit coupling", "program": "dft", "known_error": "In our tests on 54 crystals with direct gaps over 1.2 eV, it missed the refractive index measured below the gap by 3% on average, while Abbe numbers were about a quarter too high, and absorption near the edge was often only half the measured."}, "notes": ["The onsets share the error of HSE06's gap. In our tests on 150 semiconductors to which it gave 1 to 4 eV, HSE06 missed the measured gap by 0.3 eV on average, and was up to about 1 eV too narrow in ionic ones.", "The remaining notes are on the crystal's structure and ground state.", "The gap in r²SCAN is typically 20 to 30% too narrow, by our tests."], "caution": "Some of these results are doubtful; see the notes after them.", "structure": {"cell": {"a": 11.867, "b": 5.424, "c": 5.443, "beta": 116.99}, "sites": [["Zn", "4c", 0.1287, 0, 0.8704], ["Si", "4c", 0.1269, 0.5136, 0.3824], ["As", "2a", 0, 0.2698, 0], ["P", "2b", 0, 0.7427, 0.5], ["P", "4c", 0.2499, 0.7595, 0.268]], "relaxed_in": "r²SCAN", "starting_structure": "a calculated one from the Materials Project"}, "values": {"refractive_index_at_long_wavelengths": 3.06, "electronic_permittivity": 9.37, "refractive_index_at_589_nm": 3.38, "refractive_index_at_589_nm_by_polarisation": {"at 14° from c": 3.37, "along b": 3.37, "at 13° from a": 3.4}, "birefringence_at_long_wavelengths": 0.015, "birefringence_at_589_nm": 0.038, "abbe_number": null, "onset_of_direct_absorption_at_1_per_μm_eV": 2.84, "onset_above_band_gap_eV": 0.94, "onset_of_direct_absorption_at_10_per_μm_eV": 3.29, "direct_absorption_at_589_nm_per_μm": 0.0082, "efficiency_of_an_ideal_solar_cell_0.5_μm_thick_by_direct_absorption_percent": 4.6}, "ground_state": {"method": "r²SCAN", "program": "dft", "energy_above_hull_meV_per_atom": 4, "magnetic_order": "none"}, "notes_on_the_results": {"notes": ["Every transition is moved up by 0.41 eV, which makes the least direct gap 1.90 eV, as in HSE06. That is also its band gap.", "The transition across r²SCAN's least direct gap, at Γ, is forbidden or nearly so: its Kane energy 2|p|²/m is under 0.01 eV. The first transition at that point whose mean Kane energy is 1 eV or more lies 1.28 eV higher.", "Direct absorption that is under 1 per μm, but can still matter in a thick piece, begins at the least direct gap of 1.90 eV.", "The polarisations' onsets lie close together: their spread, from where one reaches 1 per μm to where all do, is 0.06 eV.", "Up to 9 eV, the mean ε₂, smoothed, has a peak of 20 at 4.7 eV.", "Light of 589 nm lies above the direct gap, so the index there is the real part of a complex one, which we haven't tested and which can change fast with the wavelength. The mean index rises by 0.3047 from 656 to 486 nm, for an Abbe number of 7.8, which doesn't count, since the crystal absorbs at or near those wavelengths.", "Sunlight (AM1.5G) offers 17.1 mA/cm² above the band gap of 1.90 eV, of which a film 500 nm thick on a mirror, with no reflection at its front, absorbs 3.2. With only the radiative loss of a perfect absorber with that gap, a film's efficiency would be 4.6%."]}, "run_times": {"this_property": ["HSE06 single point with band energies (8 atoms, 5×5×5 k-mesh, bands at 3 k-points): 95 s on 16 vCPUs (AMD EPYC).", "r²SCAN single point with independent-particle optics, 2 runs (8 atoms, 120 k-points): 29 s (1 k-point for the optics, 12 empty bands) and 4.1 min (31 empty bands) on 4 vCPUs.", "Together these used 44 vCPU-minutes."]}}